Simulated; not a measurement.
{"formula": "NaYAs2O7", "space_group": "C2", "property": "orbital make-up of the electronic states", "method": {"name": "r²SCAN, with Löwdin's projections of the states", "program": "our DFT code", "known_error": "In our tests on 61 crystals, our DFT code and VASP agreed within 0.05 eV on a centre and 1 point on a share nine times in ten, but another choice of orbitals often changes a share by 10 to 60% of itself, and typically moves a centre by 0.1 eV, or by 0.3 for an early metal's d and 0.7 for a metal's p."}, "notes": ["Our DFT code projects the states on free atoms' orbitals, made orthogonal by Löwdin's method, and our own script averages over energy, so counts and shares are approximate.", "A shell's centre is the mean energy of the middle 80% of its filled states, over all its element's atoms, and its marks are the means around their 10% and 90% points. Its count includes its share of the bonds, so a formally empty shell has one too.", "What a shell has below the lowest energy that is counted, as in the 2s bands of N, O and F, is left out, so its count can be short.", "Energies are from the valence-band top, and states are counted down to −12 eV, or −17 for As 4s. A shell may have gaps between its marks, so its centre is a mean and needn't be a level. Weight in a distant band can pull a mark far out, and the centre too.", "The shares of the highest filled and the lowest empty state are means over any states that are degenerate with them. Those within 0.3 eV can differ, since a flatter band nearby can outweigh that state.", "The d shell of Y is wide enough to take in part of the neighbours' states, so its weight in the filled states can be too high.", "The remaining notes are on the crystal's structure and ground state.", "The gap in r²SCAN is typically 20 to 30% too narrow, by our tests."], "caution": "Some of these results are doubtful; see the notes after them.", "structure": {"cell": {"a": 7.121, "b": 9.165, "c": 4.966, "beta": 102.15}, "sites": [["Na", "2a", 0, 0, 0], ["Y", "2a", 0, 0.6153, 0], ["As", "4c", 0.2125, 0.2879, 0.4149], ["O", "2b", 0, 0.2235, 0.5], ["O", "4c", 0.1287, 0.7994, 0.2869], ["O", "4c", 0.179, 0.4473, 0.2518], ["O", "4c", 0.2466, 0.6521, 0.79]], "relaxed_in": "r²SCAN", "starting_structure": "a calculated one from the Open Quantum Materials Database"}, "values": {"filled_shells": {"Y 4d": {"electrons_per_atom": 1.1, "centre_eV": -2.57, "lower_mark_eV": -5.6, "upper_mark_eV": -0.7}, "As 4s": {"electrons_per_atom": 0.5, "centre_eV": -8.06, "lower_mark_eV": -9.3, "upper_mark_eV": -6.4}, "As 4p": {"electrons_per_atom": 1.2, "centre_eV": -4.26, "lower_mark_eV": -6.5, "upper_mark_eV": -2.3}, "O 2p": {"electrons_per_atom": 5.0, "centre_eV": -1.88, "lower_mark_eV": -5.2, "upper_mark_eV": -0.3}}, "shares_within_0.3_eV_of_the_valence_band_top_percent": {"O 2p": 98, "Y 4d": 1, "the rest": 1}, "shares_within_0.3_eV_of_the_conduction_band_bottom_percent": {"As 4s": 22, "O 2p": 20, "As 4p": 1, "Y 4d": 1, "the rest": 56}, "shares_of_the_highest_filled_state_percent": {"O 2p": 99, "the rest": 1}, "shares_of_the_lowest_empty_state_percent": {"As 4s": 21, "O 2p": 17, "As 4p": 1, "the rest": 61}}, "ground_state": {"method": "r²SCAN", "program": "our DFT code", "energy_above_hull_meV_per_atom": 18, "magnetic_order": "none"}, "notes_on_the_results": {"notes": ["The rest of the states lies in shells that aren't named, such as most elements' outer s, or in no orbital, as between the atoms. At the conduction-band bottom it is so large that the named shells are a poor description. Most metals' empty p shells aren't projected on, so their neighbours' counts and shares take in part of that weight."]}, "run_times": {"this_property": ["Our DFT code, r²SCAN single point with density of states (11 atoms, 5×5×5 k-mesh, 1,200-point k-mesh for the density of states): 32 s on 16 vCPUs (Intel Xeon)."]}}